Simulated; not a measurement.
{"subject": "Segregation of Ti in place of Si to the Σ5 (210)[001] symmetric tilt boundary of NiSi2 (fluorite)", "series": ["Guests in place of Si at the Σ5 (210)[001] symmetric tilt boundary of NiSi2 (fluorite), in which the guest changes", "Ti in place of Si at the grain boundaries of NiSi2 (fluorite), in which the boundary changes"], "method": "Plane-wave PAW r²SCAN, at a cutoff of 480 eV, with no spin–orbit coupling, zero-point energy or entropy. The periodic cell has 252 sites and one guest for every 1.30 nm² of the boundary, 10.8 Å from its images. Its size is fixed, and its second boundary, whose atoms are held, is 12.9 Å away. The learned potential PET-MAD proposed forms at the boundary from 115 starts. r²SCAN relaxed 9 of those forms, mostly the likeliest to be lowest. The perfect crystal, in a cell of 96 sites, was searched likewise. Throughout, the perfect crystal included, the guest replaces one Si atom. It may prefer another sort of site, which isn't compared here. A guest beside a vacancy wasn't tried, and a large one may lie lower there. Relaxations ran to 0.015 eV/Å, looser than the program's default, on 3 k-points with a Gaussian smearing of 0.25 eV. Each energy is a single point on 19 k-points, at a smearing of 0.15 eV, with a search for lower electronic states, extrapolated to no smearing. In those the program solves a few k-points and interpolates to the rest, which isn't its default, and the search's trials take a coarser mesh. The other cells' meshes are about as dense. The other methods are such single points on r²SCAN's lowest structures, scaled to their own volume of NiSi2: PBEsol (360 eV, lengths × 1.0007) and RPBE (360 eV, lengths × 1.0174). Neighbours are an element's atoms up to 1.25 times as far as its nearest. A segregation energy is a form's energy less that of the guest's lowest form in the perfect crystal, so a negative one means that the boundary binds it. Whether the guest would dissolve or precipitate isn't tested.", "known_errors": "In our tests on 6 cases in conducting compounds, twice the area moved the lowest segregation energy by 0.03 eV on average (3% of the mean size, and at most 0.05 eV), and the change in the work of separation by 0.02 eV on average (2% of the mean size, and at most 0.03 eV). Harder searches on other potentials found a form over 0.05 eV lower, in the bulk or at the boundary, in 1 of 20 random cases, and on the faces in 1 of 20. The wider cells were of NiAl, RuAl and TiN, the searches were in those, ZrN and TaN, and neither had a silicide or an antisite. ", "lab_check": "Too few measurements could be compared to pass or fail our segregation energies in conducting compounds. Against the only one, a loosely measured free energy in NiAl, r²SCAN bound the guest too strongly, by 438% of the measured size.", "clean_boundary": {"method": "r²SCAN", "crystal": "fluorite", "sigma": 5, "disorientation_deg": 36.87, "energy_J_m2": 0.953, "excess_volume_A": 0.22, "roomiest_hole_radius_A": 2.45, "roomiest_hole_radius_in_the_bulk_A": 2.33, "repeat_in_coincidence_cells": 2, "found_by": "A search of 6,243 trials on interatomic potentials, ranked by the learned PET-MAD, varied the grains' slide, the boundary's number of atoms and its repeat, at the crystal's composition. r²SCAN relaxed the lowest candidates, and this is the lowest of those that ended soundly, or the simplest that ties with it. Another form lies within 3% of its energy."}, "in_the_perfect_crystal": [{"form": "in place of Si", "r²SCAN": {"site_without_the_guest": {"neighbours": "4 Ni at a mean 2.33 Å and 6 Si at a mean 2.69 Å", "Voronoi_volume_A3": 14.0}, "guest_to_neighbours_A": {"Ni": [2.42, 2.42, 2.42, 2.42], "Si": [2.69, 2.69, 2.69, 2.69, 2.7, 2.7]}, "guest_Voronoi_volume_A3": 14.6, "largest_move_of_the_host_A": 0.09, "guest_Bader_charge_e": 1.42}}], "at_the_boundary": [{"form": "off its site, 0.2 Å from the plane, with one Si site left empty 2.4 Å away", "such_places_per_nm2": 1.54, "r²SCAN": {"site_without_the_guest": {"neighbours": "3 Ni at a mean 2.33 Å and 6 Si at a mean 2.62 Å", "Voronoi_volume_A3": 14.2}, "guest_off_that_site_A": 2.41, "guest_to_neighbours_A": {"Si": [2.47, 2.56, 2.58, 2.59, 2.59, 2.64, 2.67, 2.67], "Ni": [2.81, 2.89, 2.91, 2.95, 2.97, 3.06]}, "guest_Voronoi_volume_A3": 13.9, "largest_move_of_the_host_A": 0.29, "guest_Bader_charge_e": 1.3, "segregation_energy_eV": -0.72}}, {"form": "off its site, 0.2 Å from the plane, with one Si site left empty 2.6 Å away", "such_places_per_nm2": 1.54, "r²SCAN": {"site_without_the_guest": {"neighbours": "4 Ni at a mean 2.41 Å and 6 Si at a mean 2.68 Å", "Voronoi_volume_A3": 14.3}, "guest_off_that_site_A": 2.61, "guest_to_neighbours_A": {"Si": [2.45, 2.54, 2.59, 2.59, 2.6, 2.61, 2.64, 2.67], "Ni": [2.83, 2.85, 2.87, 3.03, 3.03, 3.03]}, "guest_Voronoi_volume_A3": 13.8, "largest_move_of_the_host_A": 0.3, "guest_Bader_charge_e": 1.29, "segregation_energy_eV": -0.62}}, {"form": "in place of Si, 0.3 Å from the plane", "such_places_per_nm2": 1.54, "r²SCAN": {"site_without_the_guest": {"neighbours": "3 Ni at a mean 2.35 Å and 5 Si at a mean 2.61 Å", "Voronoi_volume_A3": 14.7}, "guest_off_that_site_A": 1.12, "guest_to_neighbours_A": {"Si": [2.47, 2.66, 2.81, 3.0, 3.0, 3.04, 3.05], "Ni": [2.61, 2.96, 3.08, 3.09, 3.17]}, "guest_Voronoi_volume_A3": 18.3, "largest_move_of_the_host_A": 1.4, "guest_Bader_charge_e": 1.4, "segregation_energy_eV": -0.57}}, {"form": "off its site, 0.2 Å from the plane, with one Si site left empty 2.6 Å away", "such_places_per_nm2": 1.54, "r²SCAN": {"site_without_the_guest": {"neighbours": "4 Ni at a mean 2.38 Å and 6 Si at a mean 2.68 Å", "Voronoi_volume_A3": 14.1}, "guest_off_that_site_A": 2.64, "guest_to_neighbours_A": {"Si": [2.46, 2.52, 2.54, 2.6, 2.62, 2.63, 2.63, 2.66], "Ni": [2.79, 2.86, 2.91, 3.02, 3.03, 3.04]}, "guest_Voronoi_volume_A3": 13.7, "largest_move_of_the_host_A": 0.3, "guest_Bader_charge_e": 1.29, "segregation_energy_eV": -0.55}}, {"form": "in place of Si, 1.9 Å from the plane", "such_places_per_nm2": 1.54, "r²SCAN": {"site_without_the_guest": {"neighbours": "4 Ni at a mean 2.44 Å and 5 Si at a mean 2.70 Å", "Voronoi_volume_A3": 15.3}, "guest_off_that_site_A": 0.41, "guest_to_neighbours_A": {"Ni": [2.4, 2.58, 2.72, 2.74], "Si": [2.63, 2.66, 2.76, 2.82, 2.88, 2.91, 3.19]}, "guest_Voronoi_volume_A3": 16.2, "largest_move_of_the_host_A": 0.35, "guest_Bader_charge_e": 1.43, "segregation_energy_eV": -0.52}}, {"form": "in place of Si, 0.8 Å from the plane", "such_places_per_nm2": 1.54, "r²SCAN": {"site_without_the_guest": {"neighbours": "3 Ni at a mean 2.36 Å and 4 Si at a mean 2.53 Å", "Voronoi_volume_A3": 15.1}, "guest_off_that_site_A": 1.24, "guest_to_neighbours_A": {"Ni": [2.42, 2.6], "Si": [2.49, 2.58, 2.74, 2.78, 2.78, 2.79, 2.82, 3.03, 3.08]}, "guest_Voronoi_volume_A3": 15.2, "largest_move_of_the_host_A": 0.43, "guest_Bader_charge_e": 1.36, "segregation_energy_eV": -0.51}}, {"form": "in place of Si, 0.5 Å from the plane (the roomiest site)", "such_places_per_nm2": 1.54, "r²SCAN": {"site_without_the_guest": {"neighbours": "1 Ni at a mean 2.24 Å and 4 Si at a mean 2.42 Å", "Voronoi_volume_A3": 16.6}, "guest_to_neighbours_A": {"Ni": [2.37], "Si": [2.52, 2.54, 2.57, 2.66, 2.87, 3.0, 3.06]}, "guest_Voronoi_volume_A3": 17.3, "largest_move_of_the_host_A": 0.32, "guest_Bader_charge_e": 1.36, "segregation_energy_eV": -0.22}}, {"form": "in place of Si, 3.3 Å from the plane (the tightest site)", "such_places_per_nm2": 1.54, "r²SCAN": {"site_without_the_guest": {"neighbours": "4 Ni at a mean 2.31 Å and 6 Si at a mean 2.69 Å", "Voronoi_volume_A3": 13.8}, "guest_to_neighbours_A": {"Ni": [2.29, 2.4, 2.44, 2.45], "Si": [2.64, 2.69, 2.7, 2.71, 2.71, 2.75]}, "guest_Voronoi_volume_A3": 14.5, "largest_move_of_the_host_A": 0.16, "guest_Bader_charge_e": 1.42, "segregation_energy_eV": -0.06}}], "lowest_form": {"segregation_energy_eV": {"r²SCAN": -0.72, "PBEsol": -0.81, "RPBE": -0.73}, "agreement": "The methods agree on the sign. In r²SCAN, PBEsol and RPBE the boundary binds the guest. They span 0.09 eV, or 11% of the largest."}, "cohesion": {"method": "The cell is parted at the weakest cut that was found for the clean boundary (others may be as weak) by 13 Å of vacuum, with a dipole correction, and relaxed. The change in the work of separation is the guest's energy on the faces less that in its lowest form at the boundary (Rice and Wang's measure), so a positive one strengthens it and a negative one embrittles it. This is ideal brittle parting, with no plasticity, and it matters only as far as the guest gathers there. r²SCAN relaxed 5 of the potential's forms on the faces.", "lab_check": "Too few measurements could be compared to pass or fail our changes to cohesion in conducting compounds. r²SCAN had the right sign for 0 of 2 guests that mechanical tests find to strengthen NiAl's boundaries, or for 2 of 2 with the guest left where the cut finds it. No other compound was checked.", "with_the_guest_in_its_lowest_form_on_or_just_under_either_face": {"form": "in place of Si, 1.8 Å beneath the outermost plane of a face that ends in Si, though open to the vacuum", "r²SCAN": {"site_without_the_guest": {"neighbours": "4 Ni at a mean 2.31 Å and 6 Si at a mean 2.68 Å", "Voronoi_volume_A3": 13.7}, "guest_off_that_site_A": 0.44, "guest_to_neighbours_A": {"Ni": [2.35, 2.48, 2.56, 2.67], "Si": [2.73, 2.77, 2.78, 2.8, 2.8, 2.85, 2.94]}, "largest_move_of_the_host_A": 1.61, "guest_Bader_charge_e": 1.45, "change_in_work_function_eV": -0.07}}, "with_the_guest_left_where_that_cut_finds_it": {"form": "0.3 Å beneath the outermost plane of a face that ends in Si, with one Si site left empty 2.3 Å away", "r²SCAN": {"site_without_the_guest": {"neighbours": "2 Ni at a mean 2.30 Å and 3 Si at a mean 2.51 Å"}, "guest_off_that_site_A": 2.27, "guest_to_neighbours_A": {"Si": [2.45, 2.47, 2.5, 2.51], "Ni": [2.76, 2.78, 2.81]}, "largest_move_of_the_host_A": 0.36, "guest_Bader_charge_e": 1.24, "change_in_work_function_eV": -0.39, "segregation_energy_eV": 0.55}, "change_in_work_of_separation_eV_per_guest": {"r²SCAN": 1.27, "PBEsol": 1.25, "RPBE": 1.21}}}, "structure": {"about": "The lowest form at the boundary, relaxed in r²SCAN, in Å, from the guest outwards. The boundary is normal to z.", "cell": [[10.772, 0.0, 0.0], [5.386, 12.044, 0.0], [0.0, 0.0, 25.739]], "atoms": "Ti 0.00 0.00 0.00; Si -0.10 -2.34 -0.78; Si 1.57 -1.76 1.00; Si 1.45 0.50 -2.08; Si 1.44 0.71 2.02; Si -1.50 2.11 -0.14; Si -1.72 -1.73 1.02; Si -1.42 0.63 2.17; Si -1.45 0.44 -2.20; Ni -2.80 0.06 -0.22; Ni -0.02 2.25 -1.82; Ni 2.91 -0.04 0.10; Ni -0.03 -1.18 2.70; Ni -0.09 2.44 1.69; Ni 0.00 -1.30 -2.77; Si 1.34 -4.14 -0.10; Si -1.44 -4.17 -0.09; Si 3.84 -1.81 -1.26; Si 1.10 4.15 -1.21; Si -3.98 0.36 2.06; Si -3.97 -1.79 -1.15; Si -4.05 1.97 -0.09; Si 3.94 0.51 -2.13; Si 1.50 4.13 1.07; Si 4.06 2.01 0.06; Ni -4.04 -1.79 1.13; Si 4.03 0.54 2.17; Si -1.28 4.34 1.01; Si -4.04 0.52 -2.23; Si 1.31 -2.99 3.40; Si 1.31 2.89 -3.50; Si -1.37 2.95 -3.45; Si 1.27 -0.57 4.54; Si 1.26 3.00 3.47; Si -1.35 -3.00 3.44; Si 4.29 -1.82 1.05; Si -1.41 3.03 3.43; Si -1.35 -0.60 4.56; Si 1.31 -0.70 -4.57; Si -1.40 -3.05 -3.45; Si -1.33 -0.68 -4.58; Si 1.34 -3.08 -3.46; Ni 2.73 -3.63 1.70; Ni 2.64 1.19 3.94; Ni -2.63 -3.78 1.77; Ni -2.72 1.16 3.96; Ni 2.67 1.09 -4.02; Ni -2.71 1.11 -4.05; Si -2.89 4.03 -0.75; Ni 2.76 -3.78 -1.84; Ni -2.84 -3.78 -1.85; Si -4.15 -3.94 0.05; Ni 3.97 4.14 1.10; Si 1.28 -5.44 2.10; Si 4.14 4.20 -1.15; Ni -0.07 -6.01 -0.14; Ni 0.08 6.01 0.12; Si 4.02 3.03 3.36; Si -4.06 -3.00 3.38; Ni 5.32 2.28 -1.86; Si 4.00 2.96 -3.53; Si -1.35 -5.53 -2.21; Si 3.99 -3.02 3.51; Si -4.06 2.97 -3.49; Ni 2.65 4.73 -2.85; Si 1.28 -5.59 -2.19; Si 3.96 -0.57 4.67; Ni -2.72 4.75 -2.86; Si 1.29 1.82 5.76; Si -1.34 -5.68 2.05; Si 4.02 -0.66 -4.67; Ni 2.58 4.80 2.98; Si -1.41 1.80 5.78; Si -4.09 -3.06 -3.55; Si 1.33 1.73 -5.82; Si -4.08 -0.58 4.66; Ni 5.52 2.25 1.80; Ni -0.02 -4.85 3.91; Si -4.08 -0.65 -4.67; Si -1.38 1.75 -5.83; Ni -2.76 4.85 2.79; Ni -5.42 -1.27 -2.88; Ni 2.59 -2.37 5.26; Ni -0.04 -4.89 -4.02; Ni -2.71 -2.37 5.25; Ni -5.49 -1.22 2.99; Ni -0.05 0.02 6.38; Ni -0.02 -0.07 -6.40; Ni -0.10 3.64 5.26; Ni -0.01 3.56 -5.32; Ni -2.71 -2.42 -5.32; Ni 2.67 -2.46 -5.34; Si -4.09 -5.51 2.16; Si -1.38 5.33 -4.64; Si 1.33 5.35 -4.66; Si 3.99 1.85 5.75; Si 1.27 -4.21 5.76; Si -1.37 -4.21 5.75; Si -1.42 5.44 4.61; Si 4.02 1.75 -5.81; Si 1.28 5.44 4.67; Si -4.18 -5.59 -2.15; Si -4.08 1.81 5.78; Si -4.06 1.77 -5.82; Si -1.38 -4.25 -5.82; Si 1.30 -4.27 -5.82; Si 1.28 -1.76 7.03; Si -1.40 -1.76 7.06; Si 1.32 -1.84 -7.10; Si -1.39 -1.80 -7.11; Si 6.39 4.29 1.10; Si -6.62 -4.10 -0.07; Si 4.00 5.37 -4.65; Si 6.73 3.02 3.50; Si 3.99 5.45 4.64; Si -4.08 -4.18 5.76; Si -6.74 -3.10 -3.56; Si 3.97 -1.73 7.01; Si -4.04 -4.27 -5.82; Ni -5.44 -4.85 3.96; Si 1.28 0.66 8.18; Si 1.34 0.57 -8.18; Si -4.07 -1.74 7.04; Si 1.29 4.29 7.01; Si 1.33 4.20 -7.08; Ni 2.63 2.45 7.52; Si -1.39 0.64 8.20; Si -1.38 0.58 -8.21; Si 4.02 -1.82 -7.09; Ni 5.35 3.66 5.26; Si -1.37 4.18 -7.10; Si -1.42 4.27 7.04; Ni -0.05 -3.60 7.54; Ni -5.41 -4.93 -4.05; Si -4.05 -1.80 -7.10; Ni 5.36 3.60 -5.32; Ni 5.33 0.06 6.45; Ni -2.75 2.42 7.55; Ni 5.36 -0.03 -6.46; Ni 2.71 2.37 -7.58; Ni -2.74 2.38 -7.62; Ni -0.05 -3.64 -7.62; Si -6.71 -5.47 2.13; Si -6.68 -5.64 -2.16; Ni 2.63 -5.98 6.41; Si 4.00 4.28 7.05; Si 4.00 0.70 8.24; Si 4.03 4.22 -7.10; Ni -2.73 -5.96 6.44; Ni 2.67 5.98 -6.45; Si 4.03 0.59 -8.26; Si -4.10 0.61 -8.27; Ni 2.64 -1.10 8.80; Si -4.12 0.68 8.27; Ni -2.75 -1.11 8.85; Ni 2.67 -1.18 -8.90; Ni -2.77 -1.15 -8.95; Si 6.71 5.36 -4.62; Si 6.70 5.44 4.61; Si -6.80 -4.20 5.77; Si 1.32 -2.96 9.33; Si 1.28 3.10 9.31; Si 1.30 -5.37 8.21; Si -6.76 -4.29 -5.84; Si -1.37 3.06 9.33; Si 1.33 3.02 -9.36; Ni -5.45 -3.56 7.52; Ni 0.03 1.22 -9.87; Si -1.42 -5.34 8.27; Si 1.30 -5.44 -8.23; Si -1.38 -2.97 9.41; Si -1.42 -2.99 -9.41; Ni -5.36 -3.64 -7.59; Si -1.41 -5.42 -8.26; Si 1.29 -3.03 -9.50; Si -1.40 2.99 -9.50; Ni -0.05 1.27 10.00; Ni -0.05 4.93 8.80; Ni -0.02 4.84 -8.90; Si 3.97 -2.92 9.31; Si 6.67 4.26 7.07; Si -4.08 -5.31 8.23; Si 4.03 -3.01 -9.36; Si 6.68 4.21 -7.11; Si 3.96 3.09 9.41; Si -4.12 -2.93 9.41; Si -4.04 -5.44 -8.26; Si 3.99 3.01 -9.45; Si -4.09 -3.01 -9.45; Si 1.29 -0.55 -10.67; Si -1.44 -0.52 10.66; Si 1.39 -0.49 10.69; Si -1.44 -0.38 -10.81; Ni 0.05 -2.26 11.03; Ni 2.73 -4.80 -9.88; Ni -0.16 -2.26 -11.11; Ni 2.65 -4.75 10.01; Si 3.91 -0.38 10.72; Ni -2.77 -4.71 10.04; Ni 5.31 1.31 10.04; Ni 5.33 4.90 8.85; Si 3.94 -0.55 -10.74; Si -4.07 -0.43 10.71; Ni 5.35 1.21 -10.08; Ni 5.31 4.86 -8.95; Ni -2.73 -4.81 -10.08; Si -4.06 -0.58 -10.79; Si 1.50 1.80 11.62; Ni 8.04 5.96 -6.43; Si -6.79 -5.35 8.20; Si 6.66 3.03 -9.41; Si -6.74 -5.44 -8.20; Ni 2.55 3.77 11.04; Ni -2.64 3.76 11.03; Si 6.69 3.05 9.42; Ni -1.42 1.79 -11.74; Si -1.54 1.77 11.73; Si 1.04 1.82 -11.81; Ni 2.60 3.63 -11.18; Ni -2.85 3.76 -11.11; Si -1.40 5.47 -10.67; Si -1.30 5.53 10.69; Si 1.25 5.47 -10.74; Si 1.22 5.64 10.72; Si -3.80 1.72 -11.80; Si 1.15 -4.25 11.73; Ni 1.27 -4.23 -11.74; Ni -5.53 -2.25 11.04; Si 3.85 1.73 -11.84; Si -1.11 -4.30 -11.80; Ni -5.48 -2.39 -11.18; Si 4.01 5.60 10.71; Si 4.02 5.45 -10.79; Ni 2.50 0.06 -12.69; Si -1.41 -1.96 12.76; Ni -2.73 -0.06 12.73; Si -2.66 -3.96 12.15; Si 1.37 -2.09 -12.82; Si -4.23 -4.29 -11.84; Si 5.42 2.06 12.15; Si -1.32 3.93 -12.82; Si 1.15 4.11 12.80; Si 3.84 -1.91 12.80; Si -4.05 -1.98 12.74; Si 6.64 5.50 10.66; Si 6.64 5.64 -10.81; Si 4.03 4.05 12.74; Si -6.58 -4.23 11.62; Si -7.04 -4.20 -11.81; Si 6.67 4.06 12.76; Ni 5.35 5.97 12.73; Ni -5.58 -5.96 -12.69"}, "run_times": ["relaxations with the learned potential PET-MAD, which propose the guest's sites, 3 runs (96 to 252 atoms): 50 to 1,005 s each on 16 vCPUs (AMD EPYC).", "r²SCAN relaxation, 3 runs (96 atoms): 52 to 113 s each on 8 vCPUs (AMD EPYC, Intel Xeon).", "r²SCAN single point, with a search for lower electronic states, in the DFT code, 2 runs (96 atoms): 416 to 801 s each on 8 vCPUs (AMD EPYC).", "PBEsol stresses of the perfect crystal, for its lattice, in the DFT code (3 atoms): 6 s on 16 vCPUs (AMD EPYC).", "PBEsol single point, with a search for lower electronic states, in the DFT code, 2 runs (96 atoms): 155 to 209 s each on 8 vCPUs (AMD EPYC, Intel Xeon).", "RPBE stresses of the perfect crystal, for its lattice, in the DFT code (3 atoms): 6 s on 16 vCPUs (AMD EPYC).", "RPBE single point, with a search for lower electronic states, in the DFT code, 2 runs (96 atoms): 210 to 286 s each on 8 vCPUs (AMD EPYC, Intel Xeon).", "r²SCAN relaxation, 2 runs (252 atoms): 16 to 18 s each on one H200.", "r²SCAN relaxation, 11 runs (252 atoms): 155 to 737 s each on 16 vCPUs (AMD EPYC, Intel Xeon, Intel Xeon 6975P-C).", "r²SCAN single point, with a search for lower electronic states, in the DFT code, 2 runs (252 atoms): 54 to 87 s each on one H200.", "r²SCAN single point, with a search for lower electronic states, in the DFT code, 8 runs (252 atoms): 767 to 1,567 s each on 32 vCPUs (AMD EPYC, Intel Xeon).", "PBEsol single point, with a search for lower electronic states, in the DFT code (252 atoms): 2,312 s on 16 vCPUs (Intel Xeon).", "PBEsol single point, with a search for lower electronic states, in the DFT code, 2 runs (252 atoms): 28 to 39 s each on one H200.", "RPBE single point, with a search for lower electronic states, in the DFT code (252 atoms): 799 s on 16 vCPUs (AMD EPYC).", "RPBE single point, with a search for lower electronic states, in the DFT code, 3 runs (252 atoms): 31 to 44 s each on one H100.", "r²SCAN relaxation, 8 runs (252 atoms): 15 to 30 s each on one H100.", "r²SCAN single point, with a search for lower electronic states, in the DFT code, 2 runs (252 atoms): 89 to 111 s each on one H100.", "PBEsol single point, with a search for lower electronic states, in the DFT code, 2 runs (252 atoms): 39 s each on one H100.", "RPBE single point, with a search for lower electronic states, in the DFT code (252 atoms): 37 s on one H200."]}